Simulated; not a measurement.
{"formula": "Y5ScAl3", "space_group": "P-62m", "property": "relaxed structure and formation energy", "method": {"name": "r²SCAN", "program": "dft", "known_error": "On alloys and other crystals with few anions or none in our tests, it missed measured formation enthalpies by 0.05 eV per atom and volumes by 1.5% on average. Its competing phases and elements may have used any of our builds. Put on one zero, their energies agreed within 0.13 meV per atom in nine of ten, but about one magnetic run in fifty ended in another state."}, "notes": ["A learned potential took the relaxation's first steps, and DFT finished it. No distortion of lower symmetry was looked for, except any that an order of spins or orbitals brings, so the crystal may be unstable against one.", "The hull is built from a list of measured and predicted phases of these elements, in the same method. Most of those were relaxed by a learned potential and then loosely by DFT, which in a few left the potential's cell as it was.", "In our tests the cohesive energies of 22 transition metals missed by 0.4 eV per atom on average, and a compound carries its elements' errors in proportion.", "The states at the Fermi level are averaged over about 0.1 eV.", "A label such as Y1 counts that element's sites, in the structure's order.", "The formation energy is relative to hcp Y (ferromagnetic in r²SCAN, unlike the real metal; the moments lower that metal by about 40 meV per Y atom), hcp Sc (ferromagnetic in r²SCAN, unlike the real metal; the moments lower that metal by about 40 meV per Sc atom) and fcc Al."], "caution": "Some of these results are doubtful; see the notes after them.", "structure": {"cell": {"a": 9.028, "c": 6.588}, "sites": [["Y", "3f", 0.3048, 0, 0], ["Y", "3g", 0.6629, 0, 0.5], ["Y", "4h", "1/3", "2/3", 0.2389], ["Sc", "2e", 0, 0, 0.276], ["Al", "3f", 0.6445, 0, 0], ["Al", "3g", 0.3245, 0, 0.5]], "relaxed_in": "r²SCAN", "before_relaxation": {"source": "a calculated one from the Alexandria database", "space_group": "P6_3/mcm", "cell": {"a": 9.027, "c": 6.559}, "sites": [["Y", "4d", "1/3", "2/3", 0], ["Y", "6g", 0.3226, 0, 0.25], ["Sc", "2b", 0, 0, 0], ["Al", "6g", 0.6612, 0, 0.25]]}}, "values": {"formation_energy_eV_per_atom": -0.323, "energy_above_hull_meV_per_atom": 20, "cohesive_energy_eV_per_atom": 4.26, "band_gap_eV": 0.0, "states_at_fermi_level_per_eV_per_atom": 0.61, "unenhanced_sommerfeld_coefficient_mJ_per_K2_per_mol_of_atoms": 1.44, "density_g_per_cm3": 4.07, "volume_Å3_per_atom": 25.84, "magnetic_order": "ferromagnetic", "kind_of_order_is_decided_in_this_method": false, "net_moment_μB_per_formula_unit": 2.51, "dimensions_of_bonding": 3, "is_polar": false, "nearest_neighbours_Å": {"Sc–Sc": 2.95, "Y–Al": 2.99, "Y–Y": 3.15}, "neighbours": {"Y1": "5 Al (2 at 3.01, 1 at 3.07 and 2 at 3.30 Å), 2 Sc at 3.30 Å and 4 Y at 3.52 Å", "Y2": "5 Al (2 at 2.99, 1 at 3.06 and 2 at 3.30 Å), 2 Sc at 3.38 Å and 4 Y at 3.45 Å", "Y3": "8 Y at 3.15 to 3.52 Å and 6 Al (3 at 3.31 and 3 at 3.50 Å)", "Sc": "2 Sc at 2.95 and 3.64 Å, 6 Al (3 at 3.28 and 3 at 3.69 Å) and 6 Y (3 at 3.30 and 3 at 3.38 Å)", "Al1": "9 Y at 3.01 to 3.31 Å and 2 Sc at 3.69 Å", "Al2": "9 Y at 2.99 to 3.50 Å and 2 Sc at 3.28 Å"}, "lowest_mixture_of_other_formulas": [{"formula": "Y2Al", "space_group": "Pnma", "share_of_atoms": 0.833, "formation_energy_eV_per_atom": -0.336, "structure_is_from": "the Materials Project"}, {"formula": "Sc2Al", "space_group": "P6_3/mmc", "share_of_atoms": 0.167, "formation_energy_eV_per_atom": -0.376, "structure_is_from": "the Materials Project"}], "energy_above_that_mixture_meV_per_atom": 20}, "notes_on_the_results": {"notes": ["The crystal's relaxation began in space group P6_3/mcm with 18 atoms in the primitive cell, and didn't keep that symmetry.", "Another structure of this formula, one from Alexandria in space group P6_3/mcm, lies 6 meV per atom above the crystal.", "The magnetic order is undecided, since an order that lay near or below parallel spins in rougher runs has no final run on this structure. DFT often gives a metal weak moments that the real one lacks, so this one's may not be real."]}, "run_times": {"relaxation_and_ground_state": ["The learned potential PET-MAD, first guess at the structure, which DFT may not use (18 atoms): 15 s on 4 vCPUs (AMD EPYC).", "r²SCAN single point, 2 runs (18 atoms): 15 s (150 k-points, light settings) and 42 s (36 k-points, spin-polarised) on 4 vCPUs (AMD EPYC).", "r²SCAN single point, 19 runs: from 11 s (18 atoms, 288 k-points) to 5.0 min (36 atoms, 108 k-points, spin-polarised, light settings) on 16 vCPUs (AMD EPYC), summing to 24 min.", "r²SCAN relaxation, 6 runs: from 10 s (18 atoms, 96 k-points, 4 steps) to 3.4 min (36 atoms, 144 k-points, spin-polarised, 4 steps) on 16 vCPUs (AMD EPYC), summing to 12 min.", "r²SCAN single point, 3 runs (spin-polarised): from 2.8 min (18 atoms, 288 k-points) to 6.6 min (36 atoms, 144 k-points) on 4 vCPUs (Intel Xeon), summing to 16 min.", "r²SCAN relaxation (36 atoms, 48 k-points, spin-polarised, 4 steps): 8.7 min on 4 vCPUs (Intel Xeon).", "r²SCAN relaxation, 3 runs (36 atoms, 48 k-points, spin-polarised): from 18 min (7 steps) to 35 min (6 steps) on 4 vCPUs (Intel Xeon), summing to 74 min.", "r²SCAN relaxation (36 atoms, 144 k-points, spin-polarised, 3 steps): 8.2 min on 16 vCPUs (Intel Xeon).", "r²SCAN single point, 2 runs (36 atoms, 144 k-points, spin-polarised): 21 to 27 min each on 4 vCPUs (Intel Xeon).", "r²SCAN single point with band energies (18 atoms, 288 k-points, bands at 68 k-points, spin-polarised): 8.5 min on 4 vCPUs (Intel Xeon).", "Together these used 22 vCPU-hours."]}}